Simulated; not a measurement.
{"formula": "CsCa2Cl5", "space_group": "Immm", "property": "relaxed structure and formation energy", "method": {"name": "r²SCAN+rVV10", "program": "dft"}, "notes": ["A learned potential took the relaxation's first steps, and DFT finished it. No distortion of lower symmetry was looked for, except any that an order of spins or orbitals brings, so the crystal may be unstable against one.", "The hull is built from a list of measured and predicted phases of these elements, in the same method. Most of those were relaxed by a learned potential and then loosely by DFT, which in a few left the potential's cell as it was.", "A label such as Cl1 counts that element's sites, in the structure's order.", "The formation energy is relative to bcc Cs, fcc Ca and Cl₂ molecules.", "Our list of phases has no other structure of this formula, so none was compared.", "The gap of a halide in r²SCAN+rVV10 is typically 25 to 35% too narrow, by our tests."], "structure": {"cell": {"a": 4.228, "b": 7.028, "c": 14.748}, "sites": [["Cs", "2a", 0, 0, 0], ["Ca", "4j", 0.5, 0, 0.316], ["Cl", "2d", 0.5, 0, 0.5], ["Cl", "8l", 0, 0.2574, 0.3406]], "relaxed_in": "r²SCAN+rVV10", "before_relaxation": {"source": "a guess, made by putting other elements into a known structure and scaling its cell", "space_group": "Immm", "cell": {"a": 4.352, "b": 7.148, "c": 15.048}, "sites": [["Cs", "2a", 0, 0, 0], ["Ca", "4j", 0.5, 0, 0.3163], ["Cl", "2d", 0.5, 0, 0.5], ["Cl", "8l", 0, 0.2584, 0.3412]]}}, "values": {"formation_energy_eV_per_atom": -2.712, "energy_above_hull_meV_per_atom": 23, "cohesive_energy_eV_per_atom": 4.18, "band_gap_eV": 5.13, "gap_is_direct": false, "least_direct_gap_eV": 5.24, "density_g_per_cm3": 2.96, "volume_Å3_per_atom": 27.39, "magnetic_order": "none", "dimensions_of_bonding": 3, "is_polar": false, "nearest_neighbours_Å": {"Ca–Cl": 2.71, "Cs–Cl": 3.51}, "neighbours": {"Cs": "10 Cl (2 at 3.51 and 8 at 3.59 Å)", "Ca": "7 Cl (1 at 2.71, 4 at 2.81 and 2 at 2.87 Å)", "Cl1": "2 Ca at 2.71 Å (180° apart) and 2 Cs at 3.51 Å", "Cl2": "3 Ca (2 at 2.81 and 1 at 2.87 Å) and 2 Cs at 3.59 Å"}, "lowest_mixture_of_other_formulas": [{"formula": "CsCaCl3", "space_group": "I4/mcm", "share_of_atoms": 0.625, "formation_energy_eV_per_atom": -2.691, "structure_is_from": "the Materials Project"}, {"formula": "CaCl2", "space_group": "Pbca", "share_of_atoms": 0.375, "formation_energy_eV_per_atom": -2.808, "structure_is_by_analogy": true}], "energy_above_that_mixture_meV_per_atom": 23}, "notes_on_the_results": {"notes": ["Through its 7 Cl, Ca shares edges with 6 Ca, and a corner with 1 Ca. That count leaves out Cs.", "The CaCl₂ in the mixture lies 10 meV per atom below a measured form, which is in space group Pnnm (COD 1011280).", "No moments survive from a start with parallel spins.", "The band gap is indirect, from Γ to the zone-boundary point k = (0, 0, 1). The least direct gap lies at the zone-boundary point k = (0, 0, 1). Here k is in the reciprocal axes of the conventional cell."], "on_the_method": {"known_error": "On compounds with a large volume per atom in our tests, it missed measured formation enthalpies by 0.06 eV per atom and volumes by 1.7% on average. Its competing phases and elements may have used any of our builds. Put on one zero, their energies agreed within 0.13 meV per atom in nine of ten, but about one magnetic run in fifty ended in another state."}}, "run_times": {"relaxation_and_ground_state": ["The learned potential PET-MAD, first guess at the structure, which DFT may not use (8 atoms): 11 s on 4 vCPUs (AMD EPYC).", "r²SCAN+rVV10 single point, 2 runs (8 atoms): 15 s (200 k-points) and 17 s (48 k-points, spin-polarised) on 4 vCPUs (Intel Xeon).", "r²SCAN+rVV10 relaxation (8 atoms, 48 k-points, 5 steps): 18 s on 4 vCPUs (Intel Xeon).", "r²SCAN+rVV10 single point with band energies, 2 runs (8 atoms, 48 k-points): 8 s (bands at 15 k-points) and 14 s (bands at 63 k-points) on 4 vCPUs (Intel Xeon).", "Together these used 5.5 vCPU-minutes."]}}